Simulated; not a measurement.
{"formula": "Ag2CdPdF6", "space_group": "C2/m", "property": "relaxed structure and formation energy", "method": {"name": "r²SCAN", "program": "dft", "known_error": "On oxides and halides in our tests, it missed measured formation enthalpies by 0.07 eV per atom and volumes by 1% on average. Its competing phases and elements may have used any of our builds. Put on one zero, their energies agreed within 0.13 meV per atom in nine of ten, but about one magnetic run in fifty ended in another state."}, "notes": ["The hull is built from a list of measured and predicted phases of these elements, in the same method. Most of those were relaxed by a learned potential and then loosely by DFT, which in a few left the potential's cell as it was.", "In our tests the cohesive energies of 22 transition metals missed by 0.4 eV per atom on average, and a compound carries its elements' errors in proportion.", "A label such as F1 counts that element's sites, in the structure's order.", "Our list of phases has no other structure of this formula, so none was compared.", "r²SCAN puts Cu's and Ag's filled d levels too high, so such a compound's gap is typically 1 to 2 eV too narrow, and can close."], "structure": {"cell": {"a": 11.13, "b": 6.074, "c": 4.35, "beta": 101.41}, "sites": [["Ag", "4i", 0.2782, 0, 0.7916], ["Cd", "2a", 0, 0, 0], ["Pd", "2d", 0, 0.5, 0.5], ["F", "4i", 0.1824, 0, 0.2808], ["F", "8j", 0.0902, 0.2756, 0.7787]], "relaxed_in": "r²SCAN", "before_relaxation": {"source": "a calculated one from the Alexandria database", "space_group": "C2/m", "cell": {"a": 11.359, "b": 6.014, "c": 4.818, "beta": 107.03}, "sites": [["Ag", "4i", 0.2838, 0, 0.7829], ["Cd", "2a", 0, 0, 0], ["Pd", "2d", 0, 0.5, 0.5], ["F", "4i", 0.1817, 0, 0.3054], ["F", "8j", 0.0896, 0.2749, 0.7914]]}}, "values": {"formation_energy_eV_per_atom": -1.599, "energy_above_hull_meV_per_atom": 51, "cohesive_energy_eV_per_atom": 3.22, "band_gap_eV": 1.49, "gap_is_direct": false, "least_direct_gap_eV": 1.55, "density_g_per_cm3": 6.32, "volume_Å3_per_atom": 14.41, "magnetic_order": "none", "dimensions_of_bonding": 3, "is_polar": false, "nearest_neighbours_Å": {"Pd–F": 1.96, "Cd–F": 2.15, "Ag–F": 2.27}, "neighbours": {"Ag": "6 F at 2.27 to 2.67 Å and 1 Pd at 2.99 Å [2 more F at 3.09 Å]", "Cd": "6 F (2 at 2.15 and 4 at 2.26 Å) [CdF₆ octahedron, angles 78 to 102°]", "Pd": "4 F at 1.96 Å and 2 Ag at 2.99 Å [PdF₄ square]", "F1": "1 Cd at 2.15 Å and 2 Ag at 2.27 and 2.56 Å", "F2": "1 Pd at 1.96 Å, 1 Cd at 2.26 Å and 2 Ag at 2.53 and 2.67 Å"}, "shortest_distances_of_other_pairs_Å": {"Ag–Cd": 3.39, "Ag–Ag": 3.65, "Cd–Pd": 3.74}, "lowest_mixture_of_other_formulas": [{"formula": "Ag2PdF4", "space_group": "P2_1/c", "share_of_atoms": 0.7, "formation_energy_eV_per_atom": -1.288, "structure_is_by_analogy": true}, {"formula": "CdF2", "space_group": "Fm-3m", "share_of_atoms": 0.3, "formation_energy_eV_per_atom": -2.495, "structure_is_from": "the Materials Project"}], "energy_above_that_mixture_meV_per_atom": 51}, "notes_on_the_results": {"notes": ["DFT reaches this structure both by itself and after a learned potential has taken the relaxation's first steps. No distortion of lower symmetry was looked for, except any that an order of spins or orbitals brings, so the crystal may be unstable against one.", "Through its 6 F, Ag shares a face with 1 Cd, edges with 2 Ag and 1 Pd, and corners with 2 Ag (Ag–F–Ag 128°), 3 Cd and 2 Pd. Through its 6 F, Cd shares faces with 2 Ag, and corners with 6 Ag and 4 Pd. Through its 4 F, Pd shares edges with 2 Ag, and corners with 4 Ag and 4 Cd.", "The formation energy is relative to fcc Ag, hcp Cd, fcc Pd (ferromagnetic in r²SCAN, unlike the real metal; the moments lower that metal by about 10 meV per Pd atom) and F₂ molecules.", "No moments survive from a start with parallel spins.", "The band gap is indirect, from the zone-boundary point k = (1, 0, 0) to the zone-boundary point k = (0.5, 0.5, 0). The least direct gap lies at a point near k = (0, 0.53, 0). Here k is in the reciprocal axes of the conventional cell."]}, "run_times": {"relaxation_and_ground_state": ["The learned potential PET-MAD, first guess at the structure, which DFT may not use (10 atoms): 10 s on 4 vCPUs (AMD EPYC).", "r²SCAN single point, 3 runs (10 atoms): from 17 s (60 k-points, spin-polarised) to 24 s (270 k-points) on 4 vCPUs (Intel Xeon), summing to 59 s.", "r²SCAN relaxation, 3 runs (10 atoms): from 10 s (48 k-points, 2 steps) to 24 s (48 k-points, 8 steps) on 4 vCPUs (Intel Xeon), summing to 56 s.", "r²SCAN single point with band energies, 2 runs (10 atoms, 60 k-points): 17 s (bands at 37 k-points) and 27 s (bands at 138 k-points) on 4 vCPUs (Intel Xeon).", "Together these used 11 vCPU-minutes."]}}